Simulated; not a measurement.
{"property": "XPS core-level shifts at a defect", "host": "β-Ga₂O₃", "formula": "Ga2O3", "space_group": "C2/m", "defect": "Li on a site of Ga next to an interstitial H", "symbol": "Li_Ga–H_i(-1)", "charge": -1, "series": ["Core-level shifts of Li in β-Ga₂O₃", "Core-level shifts of the host's atoms around a guest on a site of Ga next to an interstitial H in β-Ga₂O₃"], "method": "Every value is calculated by DFT, and not measured, in the plane-wave PAW program VASP 6.6.1. The cell has 170 sites, on a lattice from r²SCAN in our DFT code, with one mean-value k-point, a cutoff of 410 eV, a finer grid for the density than usual and the PAW files Ga_d_GW, H, Li_GW and O. The start is the lowest state of this charge in an earlier search of many sites, shapes and spins, in r²SCAN and HSE06. Its relaxation is in the meta-GGA r²SCAN, as a closed shell. That state's bonds, charges and core levels are used to choose at most three atoms, within 5.5 Å of the defect. On that structure, r²SCAN, the screened hybrid HSE06 and the GGA PBEsol give each one's binding energy as the difference of two total energies (ΔSCF), without and with a whole core hole. Its electron leaves the cell, the valence electrons relax, and the atoms and the other core electrons are held. The hole has no spin, and there is no spin–orbit coupling. Such an energy holds a constant of the PAW file, so only its shift is given, from a reference in the same supercell. Our own code aligns each cell with the perfect one by its far atoms' core levels, and takes out the potential of a charged defect's images, as Kumagai and Oba's point charges (Phys. Rev. B 89, 195205) in the crystal's calculated static permittivity. Bader charges are from critic2, with the smooth valence density summed in the whole density's basins, so they can differ from all-electron ones. The warm-ups start from neutral atoms' density, which in a charged cell draws a harmless warning from VASP's mixer (BRMIX).", "definitions": "A positive shift is to a higher binding energy. It's that between two peaks of one sample, with one Fermi level, in the limit of few defects. A defect that moves the Fermi level also moves all the peaks together, which isn't counted. A charged defect's own potential is counted, with no screening by free carriers or by a nearby defect of the other sign. The initial-state part is from the Kohn–Sham core level in the ground state, and the screening part is the rest, which is negative where the electrons screen the hole better than at the reference. The final state is the one that an SCF with a closed shell reached, and there are no satellites, widths or intensities. Few atoms lie beside a dilute defect, so a shift doesn't show that its peak could be seen. A small v is a vacancy.", "lab_check": "This method missed its lab check, whose mark was a mean miss of 25%. On 36 shifts of a host's atom with one or two known bonds changed, r²SCAN's mean miss was 0.63 eV, or 56% of the measured shifts' mean size (59% in HSE06 and 52% in PBEsol). Of the 34 that were measured at 0.3 eV or more, it gave 33 the right sign and 1 almost no shift, but it gave the smaller shift of Si–H in silicon the wrong sign. All are lines of O, C, Si, Ge or As, so no metal's line was checked, and none was measured at a lone defect in a bulk crystal. They are of the same bond at a surface, at an interface or in a film, where its strain, screening and charge differ. Our shift was too large in 13 of the 14 where our defect was charged (mostly O–H), and too small in 15 of the 22 where it was neutral. On 6 shifts between two forms of a guest, mostly in heavily doped or implanted samples, r²SCAN's mean miss was 2.55 eV (89%), with every sign right. Most of that miss is from two shifts in SiO₂ between forms of opposite charge, which it made about 2.5 times too large.", "known_error": "In our tests in r²SCAN, a cell about twice as large moved 35 shifts at 16 charged defects by a mean 0.02 eV (1.5% of their mean size) and at most 0.08, and 12 shifts at 6 neutral ones by a mean 0.04 eV (6%) and at most 0.15, at a deep defect in silicon. A cutoff of 600 eV with harder PAW files for the light elements moved 20 shifts by a mean 0.01 eV (0.7%). Like atoms' core levels in the perfect cells differ by up to 0.04 eV, and mostly by under 0.01, so a shift of under 0.1 eV means little. Searching 61 defects again, with three times the random moves, found a lower state at 7 of their 183 stable charges (4%).", "notes": ["H has no core level."], "lines": [{"line": "Li 1s", "atom": "Li1", "which": "the defect's own Li", "neighbours_in_r²SCAN": "4 O at 1.82 to 2.05 Å", "Bader_charge_in_r²SCAN_e": 0.84, "against": "the line of Li_Ga(-2) in the same crystal", "shift_eV": {"r²SCAN": -0.15, "HSE06": -0.14, "PBEsol": -0.08}, "agreement_between_methods": "The three methods don't settle the sign, as at least one is within 0.1 eV of zero. They span 0.07 eV, or 57% of their mean size.", "parts_in_r²SCAN_eV": {"initial_state": 0.0, "screening": -0.15}, "alignment_and_images_included_in_r²SCAN_eV": 0.32, "reference_sites_in_r²SCAN": [{"neighbours": "6 O at 1.98 to 2.26 Å", "Bader_charge_e": 0.87}]}, {"line": "O 1s", "atom": "O3", "which": "an O that is bonded to H, and is on or near a site of its own, 1.0 Å from the nearest part of the defect", "neighbours_in_r²SCAN": "1 H at 0.97 Å, 2 Ga at 1.99 Å and 1 Li at 2.05 Å", "Bader_charge_in_r²SCAN_e": -1.32, "against": "the line of O on the same kind of site in the perfect crystal", "shift_eV": {"r²SCAN": 1.22, "HSE06": 1.22, "PBEsol": 1.06}, "shift_from_the_mean_line_of_all_its_sites_eV": {"r²SCAN": 1.0, "HSE06": 0.98, "PBEsol": 0.84}, "agreement_between_methods": "The three methods agree on the sign. They span 0.16 eV, or 14% of their mean size.", "parts_in_r²SCAN_eV": {"initial_state": 0.55, "screening": 0.67}, "alignment_and_images_included_in_r²SCAN_eV": -0.37, "reference_sites_in_r²SCAN": [{"share": 0.33, "neighbours": "4 Ga at 1.87 to 2.08 Å", "Bader_charge_e": -1.31, "shift_from_the_mean_eV": 0.1}, {"share": 0.33, "neighbours": "3 Ga at 1.84 to 1.94 Å", "Bader_charge_e": -1.3, "shift_from_the_mean_eV": 0.12}, {"is_this_atom's": true, "share": 0.33, "neighbours": "3 Ga at 1.84 to 1.94 Å", "Bader_charge_e": -1.3, "shift_from_the_mean_eV": -0.22}]}, {"line": "O 1s", "atom": "O4", "which": "of the O at and around the defect, the one with the largest initial-state shift, which is on or near a site of its own, 1.8 Å from the nearest part of the defect", "neighbours_in_r²SCAN": "2 Ga at 1.78 to 1.84 Å and 1 Li at 1.82 Å", "Bader_charge_in_r²SCAN_e": -1.32, "against": "the line of O on the same kind of site in the perfect crystal", "shift_eV": {"r²SCAN": -1.68, "HSE06": -1.72, "PBEsol": -1.62}, "shift_from_the_mean_line_of_all_its_sites_eV": {"r²SCAN": -1.55, "HSE06": -1.59, "PBEsol": -1.51}, "agreement_between_methods": "The three methods agree on the sign. They span 0.10 eV, or 6% of their mean size.", "parts_in_r²SCAN_eV": {"initial_state": -1.78, "screening": 0.1}, "alignment_and_images_included_in_r²SCAN_eV": -0.36, "reference_sites_in_r²SCAN": [{"share": 0.33, "neighbours": "4 Ga at 1.87 to 2.08 Å", "Bader_charge_e": -1.31, "shift_from_the_mean_eV": 0.1}, {"is_this_atom's": true, "share": 0.33, "neighbours": "3 Ga at 1.84 to 1.94 Å", "Bader_charge_e": -1.3, "shift_from_the_mean_eV": 0.12}, {"share": 0.33, "neighbours": "3 Ga at 1.84 to 1.94 Å", "Bader_charge_e": -1.3, "shift_from_the_mean_eV": -0.22}]}], "structure_in_r²SCAN": {"shape": "One Li lies on a 4-fold site of Ga, with 4 O at 1.82 to 2.05 Å and 1 H at 2.15 Å. One H lies between the sites, with 1 O at 0.97 Å. Those two atoms are 2.15 Å apart. The site of Ga that holds Li is of kind 1 of 2, which has 4 O at 1.84 to 1.87 Å in the perfect crystal.", "largest_force_eV_per_Å": 0.02, "triplet_above_the_closed_shell_at_this_structure_and_k_point_eV": 3.41, "nearest_and_most_shifted_atoms": {"columns": "atom, x, y and z (Å from the defect's middle), Bader charge (e), and initial-state shift (eV; Ga 2p, Li 1s and O 1s) from its own site in the perfect crystal, or for one of the defect's own atoms from its reference", "rows": ["Li1 -0.735 0.005 -0.786 +0.84 +0.00", "H2 0.735 -0.005 0.786 +0.63 –", "O3 -0.154 0.002 1.177 -1.32 +0.55", "O4 -1.676 1.554 -0.900 -1.32 -1.78", "O5 -1.678 -1.544 -0.899 -1.32 -1.78", "O6 0.788 0.009 -1.953 -1.32 -1.36", "O7 2.246 -1.488 0.003 -1.31 -0.20", "O8 2.250 1.510 0.002 -1.31 -0.21", "Ga9 -0.499 -1.550 2.374 +2.00 -0.09", "Ga10 -0.498 1.559 2.372 +2.00 -0.09", "Ga11 2.777 -1.524 1.761 +1.90 -0.14", "Ga12 2.584 0.011 -1.224 +1.99 -0.41", "Ga13 2.775 1.545 1.761 +1.90 -0.16", "O14 1.407 -1.507 3.040 -1.31 -0.16", "O15 1.403 1.519 3.037 -1.31 -0.18", "Ga16 -0.645 2.974 -0.587 +1.90 -0.71", "Ga17 -0.653 -2.968 -0.583 +1.90 -0.70", "Ga18 -3.491 1.524 -1.174 +1.98 -0.62", "Ga19 -3.494 -1.516 -1.178 +1.98 -0.61"]}, "references": {"Li_Ga(-2)": "One Li lies on a 6-fold site of Ga, with 6 O at 1.98 to 2.26 Å. The site of Ga that holds Li is of kind 2 of 2, which has 6 O at 1.94 to 2.07 Å in the perfect crystal."}, "primitive_cell_Å": ["0.0000 3.0398 0.0000", "-1.3888 0.0000 5.6410", "6.1283 -1.5199 0.0022"], "supercell_matrix": [[-2, -2, -1], [-4, 1, 0], [1, -1, -2]], "nearest_image_Å": 12.6}, "run_times": ["r²SCAN relaxation in VASP, with core levels and a triplet's single point, 2 runs (170 to 171 atoms): 1,922 to 2,420 s each on 16 vCPUs (AMD EPYC).", "r²SCAN relaxation of the perfect cell in VASP, with core levels (170 atoms): 1,010 s on 16 vCPUs (AMD EPYC).", "r²SCAN single point in VASP, and its Bader charges in critic2, 3 runs (170 to 171 atoms): 614 to 846 s each on 16 vCPUs (AMD EPYC, Intel Xeon).", "r²SCAN single points without a core hole and with each, in VASP, from a semilocal warm-up, 3 runs (170 to 171 atoms): 1,488 to 1,952 s each on 16 vCPUs (AMD EPYC, Intel Xeon).", "HSE06 single point without a core hole, in VASP, from a semilocal warm-up, 3 runs (170 to 171 atoms): 2,408 to 2,841 s each on 16 vCPUs (AMD EPYC).", "HSE06 single point with a core hole, in VASP, from a semilocal warm-up, 7 runs (170 to 171 atoms): 2,647 to 4,203 s each on 16 vCPUs (AMD EPYC, Intel Xeon).", "PBEsol single points without a core hole and with each, in VASP, from a semilocal warm-up, 3 runs (170 to 171 atoms): 421 to 1,526 s each on 16 vCPUs (AMD EPYC).", "PBEsol single point without a core hole, in VASP, from a semilocal warm-up (170 atoms): 371 s on 16 vCPUs (AMD EPYC)."]}